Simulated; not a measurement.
{"title": "On bare bixbyite Y₂O₃(111), one Y atom takes 3 Cl and then 2 CO", "sort": "ligand addition", "process": "A model of a step in thermal atomic layer etching. Materials and reagents are varied systematically, so this pair needn't be a known or workable etch.", "surface": "bare bixbyite Y₂O₃(111). The reacting atom is one of the top Y atoms, chosen for its low coordination. It starts with 5 O as neighbours.", "notation": "Each energy is that of its equation's right side less the left, so it's negative where energy is released. What isn't in square brackets is a gas.", "series": [{"series": "On oxides, a metal atom takes 3 Cl and then 2 CO", "what_changes": "the surface", "here": "bare bixbyite Y₂O₃(111)"}, {"series": "On the (111) face of a bixbyite oxide, a metal atom takes 3 Cl and then 2 CO", "what_changes": "the compound", "here": "Y₂O₃"}, {"series": "On bare bixbyite Y₂O₃(111), one Y atom takes 3 Cl and then 2 of a neutral base", "what_changes": "the ligand", "here": "CO"}, {"series": "On bare bixbyite Y₂O₃(111), one Y atom takes 3 Cl and then one CO after another", "what_changes": "their number", "here": 2}], "method": {"slab": "The slab was cut from the bulk crystal, with 3 trilayers, of which the lowest is held. Its back is bare and relaxed. For this record DFT relaxed all but the 40 held atoms of the slab's 120 (Y₄₈O₇₂), in a periodic cell of 14.97 by 14.97 Å at 120° (1.94 nm²) that is 27.5 Å high.", "dft": "Plane-wave PAW DFT in our DFT code, with a cutoff of 570 eV (around which the plane waves fade out), the Γ point alone, Gaussian smearing of 0.02 eV and a dipole correction. Each gas is one molecule in a box, at the same cutoff. Structures were converged on r²SCAN+rVV10's own forces, to 0.03 eV/Å unless a doubt says otherwise, by our optimiser, in which a learned potential only chooses the next point. Each energy is then a single point with a search for lower electronic states, magnetic ones included. The values in HSE06-D3(BJ), rev-vdW-DF2, RPBE and ωB97M-V are such single points on r²SCAN+rVV10's structures, and not those methods' own minima or saddles. RPBE has no dispersion term, so can put a state that dispersion binds, as it does a large adsorbed molecule, far too high.", "search": "Each changed surface was searched with the potential PET-MAD-S 1.6, learned from r²SCAN without spin, with D3(BJ) added, in 480 to 720 relaxations from random starts, short hot dynamics, ligands placed anew, hops of anions and hops of protons. Only forms in which every ligand is whole and bonded to the reacting atom, and no other metal atom has moved by over 1.6 Å, were counted. Those counts include a deeper search, from new starts and with more moves of anions, for the surface with 3 Cl and 1 CO on its Y atom and 3 H on its O atoms and the surface without its Y atom and with 3 H in its place. Some of its starts had the Cl and OH where other ligands' searches had put them. The vacancy was also searched without the limit on moves, which gained 0.1 eV at most. Molecules' shapes and spins were searched with the learned potential OrbMol-v2. DFT relaxed the lowest one or few of each, and its own lowest is given. A lower form may exist.", "crystal": "The bulk crystal is Y₂O₃ in the space group Ia-3, relaxed in r²SCAN+rVV10, with a 3×3×3 mesh of k-points."}, "known_errors": ["This sort of step hasn't been checked against measurements on surfaces.", "A search with twice the effort and another seed led DFT to a form of one of the changed surfaces over 0.1 eV lower in 11 of 46 repeated cases (by up to 1.33 eV). Those repeats were made without any deeper search. On halides, slabs with 1.5 to 2.1 times the atoms changed 12 cases' energies by 0.076 eV on average (2.1% of their mean size), and by at most 0.22. VASP, on the same structures and where it found the same total moments, changed 26 cases' energies by 0.035 eV on average (1.3% of their mean size), and by at most 0.18. A finer k-mesh changed 24 cases' energies by 0.007 eV on average (0.2% of their mean size), and by at most 0.08.", "With two or more ligands on the atom, one search alone can miss a far lower form. ", "Molecules and crystals passed our check of the changes between like cases, against measured or tabulated enthalpies, which include the vibrations that these energies lack. r²SCAN+rVV10's mean errors, with their shares of the enthalpies' mean size, were 0.17 eV (5%) for 19 sublimations of halides, 0.10 eV (9%) for 13 gaseous dimers and adducts, 0.31 eV (33%) for 9 gas reactions that each exchange two to four F for Cl (half of it from InF₃ alone) and 0.33 eV (35%) for 4 reactions that form gaseous acetylacetonates. In the first two groups its values mostly lie above the enthalpies. On r²SCAN+rVV10's structures the four shares were 4, 8, 50 and 52% in HSE06-D3(BJ); 11, 10, 39 and 46% in rev-vdW-DF2; 43, 42, 41 and 53% in RPBE; 4, 5, 35 and 24% in ωB97M-V.", "Energies are electronic ones, extrapolated to no smearing, with no zero-point, thermal or entropy terms and no spin–orbit coupling. They hold for this slab and coverage, and the slab's size wasn't varied for this case.", "These are differences between minima. No barrier was calculated, nor any decomposition of the ligands, and each gas is the one written molecule, though some would condense or form larger ones."], "values": [{"quantity": "energy of the whole removal from this site", "definition": "[the starting surface] + 3 HCl + 2 CO → [the surface without its Y atom and with 3 H in its place] + YCl₃(CO)₂", "eV": {"r²SCAN+rVV10": -1.43, "HSE06-D3(BJ)": -1.35, "rev-vdW-DF2": -1.26, "RPBE": -1.51, "ωB97M-V": -1.18}, "agreement": "The 4 methods with dispersion agree on the sign, and span 0.25 eV, or 17% of r²SCAN+rVV10's value. RPBE, without dispersion, has the same sign as r²SCAN+rVV10."}, {"quantity": "energy of the whole removal from the bulk crystal", "definition": "[one Y atom's share of the bulk crystal] + 3 HCl + 2 CO → YCl₃(CO)₂ + 1.5 H₂O", "eV": {"r²SCAN+rVV10": -0.02, "HSE06-D3(BJ)": 0.05, "rev-vdW-DF2": -0.02, "RPBE": -0.63, "ωB97M-V": 0.2}, "agreement": "The 4 methods with dispersion lie on both sides of zero, and span 0.22 eV."}], "notes": ["In 144 relaxations, from the site as it was prepared, the potential found no minimum for the Y atom with 3 Cl and 2 CO on it, or for a state on the way to it. Most often a ligand was no longer bonded to the reacting atom. So the values that need it aren't given.", "In the search for the surface with 3 Cl and 1 CO on its Y atom and 3 H on its O atoms, the learned potential met a form 1.13 eV below its own lowest, in which a ligand was no longer bonded to the reacting atom, and which DFT didn't calculate (DFT met a form 0.24 eV lower in which a ligand was no longer bonded to the reacting atom). That form was passed over, so the state may be metastable.", "With 3 Cl and 1 CO, 1 Cl lies under the surface, and no way there was calculated. So that state's energy isn't that of binding on top.", "With 3 Cl and 1 CO, 2 of the surface's own O have changed site. That state's energy includes this, on which the methods can differ much.", "In r²SCAN+rVV10 the first CO's uptake costs 0.27 eV. So the state with one may be a forced one, or have a lower form, which makes the second's uptake look stronger."], "states": {"about": "All of these are r²SCAN+rVV10's, unless a key names another method. An atom's number is its place in the cell, and a bonded neighbour is any atom within about 1.3 times the sum of the covalent radii. A slab's gap and edges are those of the whole thin slab at its k-points, surface states and underside included, so they aren't the material's own. Where a molecule has no bound empty level, its LUMO is a state of its box. The dipole is the whole cell's, and is positive where its positive end is on top. Numbers differ from state to state. Positions are those of the reacting atom, its ligands and their bonded neighbours, or of the atoms around a vacancy, with the vacuum along +z.", "each": [{"state": "the starting surface", "formula": "Y₄₈O₇₂", "bonded_neighbours_Å": {"Y106": "O115 2.18, O80 2.20, O111 2.24, O109 2.24, O88 2.40"}, "bonds_that_tie_it_to_the_surface_Å": {"Y106": [2.18, 2.2, 2.24, 2.24, 2.4]}, "bader_charges_e": {"Y106": 2.19}, "gap_eV": {"r²SCAN+rVV10": 3.51, "HSE06-D3(BJ)": 4.38}, "band_edges_from_the_vacuum_eV": {"r²SCAN+rVV10": {"highest_filled": -5.7, "lowest_empty": -2.19}, "HSE06-D3(BJ)": {"highest_filled": -6.37, "lowest_empty": -1.99}}, "dipole_e_Å": 0.0, "positions_Å": "O80 9.28 3.36 11.06; O88 9.46 0.75 12.39; Y106 9.36 3.00 13.22; O109 7.29 2.23 13.59; O111 9.39 5.20 13.59; O115 11.37 2.33 13.72"}, {"state": "the surface with 3 Cl and 1 CO on its Y atom and 3 H on its O atoms", "formula": "Y₄₈CH₃O₇₃Cl₃", "bonded_neighbours_Å": {"Y106": "O115 2.14, O111 2.19, O88 2.25, Cl124 2.69, Cl122 2.92, Cl123 2.93, C127 2.70", "H121": "O109 0.96", "H125": "O80 0.96", "H126": "O119 0.96"}, "bonds_that_tie_it_to_the_surface_Å": {"Y106": [2.14, 2.19, 2.25]}, "ligands'_bonds_to_metal_atoms_Å": ["Cl: Cl122–Y101 2.99, Cl122–Y104 2.81, Cl122–Y106 2.92", "Cl: Cl123–Y99 2.87, Cl123–Y103 2.96, Cl123–Y106 2.93", "Cl: Cl124–Y53 2.73, Cl124–Y60 2.74, Cl124–Y68 3.13, Cl124–Y106 2.69", "CO: C127–Y106 2.70"], "rise_from_its_starting_place_Å": 0.77, "bader_charges_e": {"Y106": 2.17, "Cl122": -0.81, "Cl123": -0.8, "Cl124": -0.81, "C127": 1.16, "sum over the ligands": -2.43}, "gap_eV": {"r²SCAN+rVV10": 3.24, "HSE06-D3(BJ)": 4.42}, "dipole_e_Å": -0.1}, {"state": "CO", "formula": "CO", "bader_charges_e": {"C1": 1.21}}, {"state": "the surface without its Y atom and with 3 H in its place", "formula": "Y₄₇H₃O₇₂", "other_starts_relaxed_by_dft_lie_higher_by_eV": [0.07, 0.17], "bonded_neighbours_Å": {"H120": "O108 0.97", "H121": "O110 0.96", "H122": "O114 0.96", "O80": "Y60 2.18, Y53 2.19, Y68 2.25", "O108": "H120 0.97, Y106 2.28, Y99 2.29", "O88": "Y99 2.20, Y68 2.22, Y103 2.22", "O114": "H122 0.96, Y103 2.25, Y98 2.29", "O110": "H121 0.96, Y104 2.28, Y101 2.30"}, "gap_eV": {"r²SCAN+rVV10": 3.47, "HSE06-D3(BJ)": 4.33}, "dipole_e_Å": 0.17, "positions_Å": "O80 9.27 3.40 10.96; O88 9.50 0.53 12.39; O108 7.21 2.18 13.59; O110 9.44 5.61 14.13; O114 11.70 2.14 14.16; H120 8.04 2.54 13.25; H121 9.41 4.77 14.59; H122 11.26 2.61 14.87"}, {"state": "YCl₃(CO)₂", "formula": "YC₂O₂Cl₃", "bonded_neighbours_Å": {"Y1": "Cl3 2.46, Cl4 2.46, Cl2 2.46, C7 2.64, C5 2.65"}, "bader_charges_e": {"Y1": 2.12, "Cl2": -0.72, "Cl3": -0.72, "Cl4": -0.72, "C5": 1.16, "C7": 1.16}, "homo_lumo_gap_eV": {"r²SCAN+rVV10": 4.05, "HSE06-D3(BJ)": 5.13}, "positions_Å": "Y1 8.49 9.02 9.02; Cl2 9.49 7.53 7.32; Cl3 6.06 9.02 9.37; Cl4 9.93 10.49 10.37; C5 8.23 10.92 7.19; O6 8.11 11.71 6.41; C7 8.76 7.11 10.82; O8 8.88 6.29 11.58"}, {"state": "HCl", "formula": "HCl", "bonded_neighbours_Å": {"H1": "Cl2 1.28"}, "bader_charges_e": {"H1": 0.29, "Cl2": -0.29}}, {"state": "H₂O", "formula": "H₂O", "bonded_neighbours_Å": {"H1": "O2 0.96"}, "bader_charges_e": {"H1": 0.57, "O2": -1.14}}]}, "run_times": ["r²SCAN+rVV10 relaxation in our DFT code, with the learned potential PET-MAD choosing the steps, 9 runs (120 to 128 atoms): 64 to 380 s each on 16 vCPUs (AMD EPYC, Intel Xeon).", "r²SCAN+rVV10 single point in our DFT code, with a search for lower electronic states, 9 runs (120 to 128 atoms): 119 to 521 s each on 16 vCPUs (AMD EPYC, AMD EPYC 9755, Intel Xeon).", "search for low forms with the learned potential PET-MAD and D3(BJ), 24 runs (120 to 150 atoms): 953 to 5,268 s each on 16 vCPUs (AMD EPYC, Intel Xeon).", "search for low forms with the learned potential PET-MAD and D3(BJ) (120 atoms): 2,345 s on 32 vCPUs (AMD EPYC).", "rev-vdW-DF2 single point in our DFT code, with a search for lower electronic states, 4 runs (120 to 128 atoms): 70 to 228 s each on 16 vCPUs (AMD EPYC, Intel Xeon).", "RPBE single point in our DFT code, with a search for lower electronic states, 4 runs (120 to 128 atoms): 56 to 105 s each on 16 vCPUs (AMD EPYC, Intel Xeon).", "HSE06-D3(BJ) single point in our DFT code, with a search for lower electronic states, 3 runs (120 to 122 atoms): 18 to 21 s each on one H200.", "ωB97M-V single point in our DFT code, with a search for lower electronic states, 2 runs (120 to 122 atoms): 44 to 51 s each on one H200.", "HSE06-D3(BJ) single point in our DFT code, with a search for lower electronic states (128 atoms): 25 s on one H100.", "ωB97M-V single point in our DFT code, with a search for lower electronic states, 2 runs (122 to 128 atoms): 59 to 82 s each on one H100.", "search for a molecule's low forms with the learned potential OrbMol-v2, 4 runs (2 to 8 atoms): 7 to 20 s each on 8 vCPUs (AMD EPYC).", "r²SCAN+rVV10 relaxation of a molecule in our DFT code, with the learned potential OrbMol-v2 choosing the steps, 4 runs (2 to 8 atoms): 11 to 61 s each on 16 vCPUs (AMD EPYC, Intel Xeon).", "r²SCAN+rVV10 single point of a molecule in our DFT code, with a search for lower electronic states, 4 runs (2 to 8 atoms): 32 to 195 s each on 8 vCPUs (AMD EPYC, Intel Xeon).", "rev-vdW-DF2 single point of a molecule in our DFT code, with a search for lower electronic states, 4 runs (2 to 8 atoms): 18 to 41 s each on 8 vCPUs (AMD EPYC).", "RPBE single point of a molecule in our DFT code, with a search for lower electronic states, 4 runs (2 to 8 atoms): 9 to 21 s each on 8 vCPUs (AMD EPYC).", "HSE06-D3(BJ) single point of a molecule in our DFT code, with a search for lower electronic states, 3 runs (2 to 3 atoms): 17 to 20 s each on 8 vCPUs (AMD EPYC).", "ωB97M-V single point of a molecule in our DFT code, with a search for lower electronic states, 3 runs (2 to 3 atoms): 60 to 92 s each on 8 vCPUs (AMD EPYC).", "HSE06-D3(BJ) single point of a molecule in our DFT code, with a search for lower electronic states (8 atoms): 73 s on 16 vCPUs (Intel Xeon Platinum 8259CL).", "ωB97M-V single point of a molecule in our DFT code, with a search for lower electronic states (8 atoms): 234 s on 16 vCPUs (Intel Xeon).", "r²SCAN+rVV10 single point of the bulk crystal in our DFT code, with a search for lower electronic states (40 atoms): 28 s on 16 vCPUs (AMD EPYC).", "rev-vdW-DF2 single point of the bulk crystal in our DFT code, with a search for lower electronic states (40 atoms): 12 s on 16 vCPUs (AMD EPYC).", "RPBE single point of the bulk crystal in our DFT code, with a search for lower electronic states (40 atoms): 16 s on 16 vCPUs (AMD EPYC).", "HSE06-D3(BJ) single point of the bulk crystal in our DFT code, with a search for lower electronic states (40 atoms): 26 s on one H200.", "ωB97M-V single point of the bulk crystal in our DFT code, with a search for lower electronic states (40 atoms): 66 s on one H200."]}